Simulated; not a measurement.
{"formula": "InSe3", "space_group": "P1", "property": "infrared spectrum", "method": {"name": "r²SCAN+rVV10, from the harmonic vibrations at Γ and the Born charges, with the response to a field in r²SCAN", "program": "dft", "known_error": "In our tests of r²SCAN on 200 measured infrared and Raman lines of 41 crystals, half of the frequencies were within 1.6% and nine in ten within 7%, soft ones worst, but no intensity was compared with a measurement."}, "notes": ["By symmetry, the optical modes are 21A, seen in both Raman and infrared spectra.", "Only a few kinds of bond are examined in naming a mode's motion, so it may also stretch others.", "The lines are at their harmonic, transverse frequencies. Stability away from Γ wasn't calculated. Intensities are areas, averaged over directions and for a mole of the formula as it's written. A relative one has the largest as 100. Only the main shares of the kinetic energy are given."], "caution": "Some of these results are doubtful; see the notes after them.", "structure": {"cell": {"a": 4.102, "b": 7.622, "c": 8.078, "alpha": 67.22, "beta": 84, "gamma": 81}, "sites": [["In", "1a", 0, 0, 0], ["In", "1a", 0.4339, 0.4613, 0.7293], ["Se", "1a", 0.2597, 0.8247, 0.5396], ["Se", "1a", 0.4144, 0.5359, 0.2465], ["Se", "1a", 0.4706, 0.2672, 0.5252], ["Se", "1a", 0.5559, 0.9015, 0.8641], ["Se", "1a", 0.9059, 0.3609, 0.9621], ["Se", "1a", 0.9793, 0.7258, 0.347]], "relaxed_in": "r²SCAN+rVV10", "starting_structure": "a calculated one from the Alexandria database"}, "values": {"infrared_active_lines": 21, "strongest_line_cm-1": 175, "its_intensity_km_per_mol": 63.3, "total_intensity_km_per_mol": 524, "highest_polar_longitudinal_frequency_cm-1": 239, "lines": [{"frequency_cm-1": 44, "symmetry": "A", "relative_intensity": 14, "raman_active": true, "kinetic_energy": "Se 53%, In 47%"}, {"frequency_cm-1": 49, "symmetry": "A", "relative_intensity": 14, "raman_active": true, "kinetic_energy": "Se 65%, In 35%"}, {"frequency_cm-1": 51, "symmetry": "A", "relative_intensity": 14, "raman_active": true, "kinetic_energy": "In 52%, Se 48%"}, {"frequency_cm-1": 58, "symmetry": "A", "relative_intensity": 6, "raman_active": true, "kinetic_energy": "Se 74%, In 26%"}, {"frequency_cm-1": 65, "symmetry": "A", "relative_intensity": 17, "raman_active": true, "kinetic_energy": "Se 88%"}, {"frequency_cm-1": 77, "symmetry": "A", "relative_intensity": 48, "raman_active": true, "kinetic_energy": "Se 84%, In 16%"}, {"frequency_cm-1": 94, "symmetry": "A", "relative_intensity": 23, "raman_active": true, "kinetic_energy": "In 58%, Se 42%"}, {"frequency_cm-1": 106, "symmetry": "A", "relative_intensity": 60, "raman_active": true, "kinetic_energy": "Se 93%"}, {"frequency_cm-1": 107, "symmetry": "A", "relative_intensity": 17, "raman_active": true, "kinetic_energy": "Se 96%"}, {"frequency_cm-1": 126, "symmetry": "A", "relative_intensity": 73, "raman_active": true, "kinetic_energy": "Se 96%"}, {"frequency_cm-1": 153, "symmetry": "A", "relative_intensity": 94, "raman_active": true, "kinetic_energy": "Se 72%, In 28%"}, {"frequency_cm-1": 157, "symmetry": "A", "relative_intensity": 10, "raman_active": true, "kinetic_energy": "Se 88%"}, {"frequency_cm-1": 163, "symmetry": "A", "relative_intensity": 43, "raman_active": true, "kinetic_energy": "Se 90%"}, {"frequency_cm-1": 175, "symmetry": "A", "relative_intensity": 100, "raman_active": true, "kinetic_energy": "Se 82%, In 18%"}, {"frequency_cm-1": 194, "symmetry": "A", "relative_intensity": 16, "raman_active": true, "kinetic_energy": "Se 66%, In 34%"}, {"frequency_cm-1": 207, "symmetry": "A", "relative_intensity": 14, "raman_active": true, "kinetic_energy": "Se 82%, In 18%"}, {"frequency_cm-1": 218, "symmetry": "A", "relative_intensity": 72, "raman_active": true, "kinetic_energy": "Se 62%, In 38%"}, {"frequency_cm-1": 219, "symmetry": "A", "relative_intensity": 51, "raman_active": true, "kinetic_energy": "Se 54%, In 46%"}, {"frequency_cm-1": 223, "symmetry": "A", "relative_intensity": 71, "raman_active": true, "kinetic_energy": "Se 82%, In 18%", "motion": "stretches Se–Se"}, {"frequency_cm-1": 229, "symmetry": "A", "relative_intensity": 62, "raman_active": true, "kinetic_energy": "Se 84%, In 16%", "motion": "stretches Se–Se"}, {"frequency_cm-1": 237, "symmetry": "A", "relative_intensity": 5, "raman_active": true, "kinetic_energy": "Se 96%", "motion": "stretches Se–Se"}]}, "ground_state": {"method": "r²SCAN+rVV10", "program": "dft", "energy_above_hull_meV_per_atom": 85, "magnetic_order": "none"}, "notes_on_the_results": {"notes": ["The second strongest line, at 153 cm⁻¹, is 94% as strong as the strongest, so a small error could make them change places.", "The Born charges, as means over directions and each element's atoms, are 2.68 for In and −0.89 for Se. A line's dipole needn't follow from the mean Born charges, since their principal values run from 1.63 to 3.70 for In and from −3.28 to 2.38 for Se.", "The remaining notes are on the crystal's structure and ground state.", "Another structure of this formula, one from Alexandria in space group P1 too but with its atoms arranged differently, lies 22 meV per atom below the crystal.", "At its size, the gap in r²SCAN+rVV10 is typically 20 to 40% too narrow, by our tests, and can be under half the real one."]}, "run_times": {"this_property": ["r²SCAN+rVV10 finite-difference Γ-point phonons with their ground state (8 atoms, 96 k-points): 3.4 min on 16 vCPUs (AMD EPYC).", "r²SCAN DFPT permittivity and Born charges with their ground state (8 atoms, 96 k-points, further k-points of its own for the field's response): 89 s on 16 vCPUs (AMD EPYC).", "Together these used 77 vCPU-minutes."]}}